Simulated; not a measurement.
{"property": "binding energies and charge levels of a defect pair", "host": "SiGe, ordered as zinc blende (the real alloy is random)", "formula": "SiGe", "space_group": "F-43m", "defect": "B on a site of Si next to Sb on a site of Si", "symbol": "B_Si–Sb_Si", "method": "The defects' values and the gaps are calculated by DFT, and not measured. The main ones are the hybrid HSE06's, with r²SCAN's beside them where those were obtained. The program is the DFT code, a plane-wave PAW code, at 420 eV, with one mean-value k-point in each supercell. In every functional the cell is held at r²SCAN's lattice, and the host's sites and the distances between them are r²SCAN's. At each charge r²SCAN relaxed many starts in the small cell (sites, bonds made or broken, spins and random moves), and the best of those in the main cell. HSE06 then relaxed the best few at the charges that might be stable, with further starts where a carrier might settle on one atom. In the main cell the lowest states' energies add r²SCAN's change from that k-point to a 2×2×2 mesh. Charged cells have Kumagai and Oba's correction (Phys. Rev. B 89, 195205), by our own code, with the static permittivity. Band edges are the perfect crystal's in the same functional, a hybrid's from a coarse mesh plus r²SCAN's change to a fine one, and they aren't shifted to the measured gap. As a check of the size, r²SCAN's lowest structures were relaxed again in the large cell. There is no spin–orbit coupling, dispersion term or vibrational energy. Each run's spin is collinear and fixed. Open shells with no net spin were tried only on dangling bonds in a covalent crystal, or where some moments had turned over by themselves. Holes on separate anions were mostly tried only with parallel spins, so their net spin is undecided.", "known_error": "Against 60 measured levels of pairs, most of them in Si and none a deep one in an oxide, this method's HSE06 missed by 0.09 eV on average and by at most 0.42, so close levels or spins may be in the wrong order, and 14 of the 60 came out metastable or at or beyond a band's edge. Against 18 measured binding energies HSE06 missed by 0.21 eV on average and by at most 0.74, nearly always binding too strongly. Other functionals' values weren't checked against measurements. Levels in wide-gap oxides and nitrides are probably less sure, since they move with the share of exact exchange. The large cell moved about 95% of r²SCAN's levels and bindings by 0.09 eV or less, though it tends to move a layered host's further. Searching 61 defects again, with three times the random moves, found a lower state in HSE06 for 5 of them, by 0.2 to 0.5 eV, and at 7 of 183 stable charges.", "definitions": "The two parts are nearest neighbours of their kinds of site, and an interstitial lies beside its partner or on an atom beside it. A binding energy is the separate parts' energy less the pair's, so it's positive where they attract. At a fixed charge the parts share it in the cheapest way that their counted states allow, which may leave a hole (h⁺) or an electron (e⁻) to the crystal. At a given Fermi level each has its own stable charge, and electrons come and go at that level. A neutral defect is the lowest of its neutral state and its charged ones with their carriers given to the crystal, at the band's edge or self-trapped. Each charge has the lowest sites, shape and spin that were found for it, so a level may join states on unlike sites. Levels are thermodynamic. Stable charges, structures and unlabelled values are HSE06's. A level at or just beyond an edge is of a localised state, and may lie inside the real gap, above all where HSE06's is too narrow. Another functional's values are for the same charges, from its own valence band, and may lie outside its own gap. They're left out where no such state was obtained in it, or its lowest isn't counted. A state isn't counted if a carrier has over 30% of its weight spread on the far half of the atoms, so shallow, hydrogen-like levels are missing, and such a donor or acceptor shows as charged across the gap. Nor is one in which the host breaks down at an extreme charge, by joining its anions with more holes than the parts bring or by further atoms leaving their sites, though most that have a milder charge's shape do count, as do most pairs with v_O at +2. Such states weren't searched in full. A state's energy is its cell's less the perfect cell's, with its electrons exchanged at the valence band's top and no reservoir for its atoms. Its nearest atoms are in Å from its middle. An atom's moment is the spin in its share of the cell, which can be a neighbour's dangling bond's. A small v is a vacancy.", "notes_with_values_in_HSE06_unless_they_name_another_method": ["Some of these results are doubtful; see the notes after them."], "band_gap_eV": {"HSE06": 1.1, "r2SCAN": 0.77}, "binding_energies": {"at_fixed_charge": [{"reaction": "B_Si(-1) + Sb_Si(+1) → B_Si–Sb_Si(0)", "binding_eV": {"HSE06": 0.36, "r2SCAN": 0.35, "r2SCAN_in_the_large_cell": 0.34}}], "by_fermi_level_in_HSE06": [{"fermi_level": "the valence band's top", "reaction": "B_Si(-1) + Sb_Si(+1) → B_Si–Sb_Si(0)", "binding_eV": {"HSE06": 0.36}}, {"fermi_level": "mid-gap", "reaction": "B_Si(-1) + Sb_Si(+1) → B_Si–Sb_Si(0)", "binding_eV": {"HSE06": 0.36}}, {"fermi_level": "the conduction band's bottom", "reaction": "B_Si(-1) + Sb_Si(+1) → B_Si–Sb_Si(0)", "binding_eV": {"HSE06": 0.36}}], "between_neutral_defects_in_HSE06": {"binding_eV": {"HSE06": 1.46}, "with_their_carriers_in_the_crystal": ["B_Si(-1)", "Sb_Si(+1)"]}, "further_apart_in_r2SCAN": {"charge": 0, "about": "Some pairings beyond nearest neighbours, on the nearest pair's kinds of site, each relaxed once at its spin, with no search. A negative energy means that it's bound more strongly.", "pairings": [{"sites_apart_Å": 5.55, "energy_above_the_nearest_pair_eV": {"r2SCAN": 0.12}}]}}, "stable_charges_in_HSE06": [0], "charge_transition_levels": [], "parts_alone": {"B_Si": {"stable_charges_in_HSE06": [-1], "charge_transition_levels": []}, "Sb_Si": {"stable_charges_in_HSE06": [1], "charge_transition_levels": []}}, "states": [{"method": "HSE06, with r²SCAN's change to the finer mesh in its energy", "charge": 0, "stable_for_fermi_levels_eV": [0.0, 1.1], "net_spin_μB": 0, "structure": "One B lies on a 4-fold site of Si, with 4 Ge at 2.12 to 2.14 Å. One Sb lies on a 4-fold site of Si, with 4 Ge at 2.61 to 2.64 Å. Those two atoms are 3.91 Å apart.", "energy_eV": {"HSE06": -5371.118}, "of_which_Kumagai_Oba_correction_eV": 0, "nearest_atoms": ["B -1.38 1.38 -0.02", "Sb 1.38 -1.38 0.02", "Ge -0.23 0.23 1.34", "Ge -2.60 0.12 -1.24", "Ge -0.12 2.60 -1.24", "Ge -2.61 2.61 1.24", "Ge -0.07 -2.91 -1.51", "Ge 2.91 0.07 -1.51", "Ge 2.91 -2.91 1.49"]}], "search": {"charges_tried": [-2, -1, 0, 1, 2], "r2SCAN_relaxations_in_the_small_cell": 255, "r2SCAN_relaxations_in_the_main_cell": 6, "HSE06_relaxations": 1}, "host_crystal": {"lattice": "relaxed in r²SCAN", "primitive_cell_Å": ["2.7725 -2.7725 0.0000", "-2.7725 0.0000 -2.7724", "2.7725 2.7725 0.0000"], "atoms_Å": ["Ge 2.7725 2.7725 0.0000", "Si 1.3863 -1.3863 -1.3862"], "static_permittivity_in_r2SCAN_xx_yy_zz": [13.0, 13.0, 13.0], "supercells": {"small": {"atoms": 64, "nearest_image_Å": 11.1}, "main": {"atoms": 216, "nearest_image_Å": 16.6, "matrix": [[3, 6, 3], [3, 0, 3], [3, 0, -3]], "k_point": [0.23, -0.23, -0.25]}, "large": {"atoms": 512, "nearest_image_Å": 22.2}}}, "notes_on_the_results": {"notes_with_values_in_HSE06_unless_they_name_another_method": ["B_Si(-1) is metastable: in r²SCAN the same atoms are 0.30 eV lower as another defect, which isn't counted and wasn't itself searched. There: One Ge lies 0.31 Å from a 4-fold site of Si, with 1 B at 2.16 Å and 3 Ge at 2.48 Å. One B lies on a 4-fold site of Ge, with 3 Si at 2.08 Å and 1 Ge at 2.16 Å. Those two atoms are 2.16 Å apart."]}, "run_times": ["search of many r²SCAN relaxations, four at a time, in the small cell, 9 runs (64 atoms): 399 to 1,684 s each on 16 vCPUs (AMD EPYC).", "r²SCAN relaxation, in the main cell, 8 runs: 5 to 7 s each on one H100.", "HSE06 band edges, in the primitive cell (2 atoms): 12 s on 32 vCPUs (AMD EPYC).", "r²SCAN band edges, in the primitive cell, 2 runs (2 atoms): 7 to 19 s each on 32 vCPUs (AMD EPYC).", "HSE06 relaxation, in the main cell, 2 runs: 10 to 12 s each on one H100.", "r²SCAN single point, in the main cell on 2×2×2 k-points, 4 runs: 7 to 8 s each on one H100.", "r²SCAN single point, in the main cell: 5 s on one H100.", "r²SCAN relaxation, in the large cell, 2 runs: 13 to 14 s each on one H100."]}